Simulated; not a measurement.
{"fragment": "CH2CHCH2", "formula": "C3H5", "face": "Ni₂Al₃(10-11)", "about": "Part of a network of reactions for the thermal atomic layer deposition of Ni2Al3 on itself. The slab was cut from the crystal at rev-vdW-DF2's lattice (a = 4.023, c = 4.895 Å), and is 8.5 Å thick, with its lowest 56% of atoms held and Al outermost. In rev-vdW-DF2 it had the lowest surface energy of 27 endings of 9 low-index faces that aren't polar, each in its smallest cell, at chemical potentials midway between those of the film's equilibria with its two neighbouring solids. In rev-vdW-DF2's tests of this slab with Cl, CO and an adatom, a finer k-mesh than the energies' moved an energy of adsorption by up to 0.01 eV (0.9%), a wider cell (where the site was the same) by 0.01 eV (0.9%), and more held layers by 0.04 eV (2.9%), where the percentages are of those energies' mean size.", "method": "Plane-wave PAW DFT. rev-vdW-DF2 made the structures and vibrations, from starts that learned potentials proposed, and r²SCAN+rVV10, optB88-vdW and RPBE are single points on those structures. optB88-vdW is close kin to rev-vdW-DF2, so their agreement shows little, and RPBE has no dispersion, so it binds large fragments too weakly. A star marks what is adsorbed. Each fragment is alone in its cell on a clean face, where a film that grows is crowded and rough. Energies are electronic, with no zero-point energy unless they say so. The slab is Al60Ni30, with its lowest 50 atoms held, in a cell of 1.21 nm² by 25 Å, with a dipole correction. Its k-mesh is 2×2 shifted for structures and 3×3 for energies, which are extrapolated from a Gaussian smearing of 0.2 eV. Each energy had a search for lower electronic states. rev-vdW-DF2's also tested for a magnet, and the other methods have spin only where it found one. Free molecules and solids were relaxed in rev-vdW-DF2 too, in cells and meshes of their own, and each method has one cutoff for them and the slab. Atoms count as bonded within 1.22 times the sum of their covalent radii plus 0.1 Å, and hollows of different stacking aren't told apart. Wavenumbers are with the slab held still, so by the reduced mass the stretch of a bond to one of its atoms is too low, by up to about half where that atom is much the lighter.", "search": "The learned potential PET-MAD relaxed 112 starts, which were made by docking it at random sites. It then tried 64 changes to the lowest. Another learned potential relaxed 144 more starts. DFT relaxed 5 of the proposed structures.", "known_errors": ["Against 9 binding energies of H, O and small molecules on Ru, Rh and Ir, derived from measurements, the mean absolute error was 0.33 eV (29% of the mean size) in rev-vdW-DF2, 0.49 (43%) in r²SCAN+rVV10, 0.33 (29%) in optB88-vdW and 0.29 (25%) in RPBE. In rev-vdW-DF2, all of them were too strong. RPBE's error is mostly that of NH₃ and two alkanes, which it binds too weakly or not at all. In rev-vdW-DF2, 7 differences between them of over 0.2 eV (0.61 on average) were 25% off, and 100% had the right sign. So rev-vdW-DF2 missed our pass mark (0.2 eV and 25%, with differences under 50% off and 85% right in sign). Trends between faces are barely tested. No measured case had a halogen, a precursor or a large ligand, or was on Mo or a compound.", "A random 75 early fragments were searched again, about three times as hard and from another seed. In rev-vdW-DF2 that found a state over 0.1 eV lower (3% of a mean formation energy) in 6 of them, by at most 0.8 eV. The larger ones among them had had about 50 to 65 starts on PET-MAD, where later ones have 112."], "first_starts_that_became_something_else_on_PET-MAD": {"cyclo[CH2CH2CH]*": 1}, "formation_energy_eV": {"reaction": "3 CH4(g) → CH2CHCH2* + 3.5 H2(g)", "rev-vdW-DF2": 1.6, "r²SCAN+rVV10": 1.92, "optB88-vdW": 1.49, "RPBE": 2.49, "range": "1.00 eV, 53% of their mean size (0.43 eV without RPBE)", "signs": "agree"}, "in_rev-vdW-DF2": {"bonded": "C to 1 Al (×3)", "bonds_to_the_slab_Å": {"C1–Al(s)": [2.04], "C4–Al(s)": [2.06], "C6–Al(s)": [2.04]}, "own_bonds_Å": {"C1–H2": 1.1, "C1–H3": 1.1, "C1–C4": 1.54, "C4–H5": 1.1, "C4–C6": 1.54, "C6–H7": 1.1, "C6–H8": 1.1}, "bader_charge_e": -1.88, "bader_charges_e": {"C1": -0.62, "H2": -0.02, "H3": -0.02, "C4": -0.55, "H5": -0.01, "C6": -0.62, "H7": -0.02, "H8": -0.02}, "work_function_eV": {"clean": 3.87, "with_it": 4.09}, "largest_move_of_a_slab_atom_Å": 0.33, "poses_and_their_eV_above_it_on_the_structures_mesh": [["C to 1 Al (×3)", 0.0], ["C to 1 Al (×2)", 0.11], ["C to 1 Al (×3)", 0.38], ["C to 1 Al (×3)", 0.42], ["C to 1 Al (×2); C to 2 Al", 0.68]], "structure_Å": "C1 0.00 0.00 2.14; H2 0.37 0.84 2.76; H3 0.39 -0.93 2.60; C4 -1.53 -0.04 2.07; H5 -1.94 -0.72 2.84; C6 -2.23 1.33 2.14; H7 -1.66 2.06 2.75; H8 -3.23 1.23 2.60; Al(s) 0.77 0.03 0.25; Al(s) -1.99 -0.80 0.22; Al(s) -2.56 2.02 0.25"}, "run_times": ["a search for a fragment's poses with the learned potential PET-MAD (98 atoms): 461 s on 16 vCPUs (Intel Xeon).", "relaxations with a learned potential, and not DFT (98 atoms): 21 s on one shared H100.", "rev-vdW-DF2 relaxation of a slab, 6 runs (90 to 98 atoms): 31 to 288 s each on 16 vCPUs (AMD EPYC, Intel Xeon).", "rev-vdW-DF2 single point on a slab, with a search for lower electronic states, 3 runs (90 to 98 atoms): 43 to 650 s each on 16 vCPUs (AMD EPYC, Intel Xeon).", "r²SCAN+rVV10 single point on a slab, with a search for lower electronic states, 2 runs (90 to 98 atoms): 135 to 267 s each on 16 vCPUs (AMD EPYC, Intel Xeon).", "optB88-vdW single point on a slab, with a search for lower electronic states, 2 runs (90 to 98 atoms): 32 to 79 s each on 16 vCPUs (AMD EPYC, Intel Xeon).", "RPBE single point on a slab, with a search for lower electronic states, 2 runs (90 to 98 atoms): 42 to 45 s each on 16 vCPUs (AMD EPYC, Intel Xeon).", "rev-vdW-DF2 force constants of an adsorbate by finite differences in the DFT code, 2 runs (98 atoms): 393 to 453 s each on 16 vCPUs (AMD EPYC)."]}